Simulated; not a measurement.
{"formula": "Rb3VO3S", "space_group": "P2_1/m", "property": "relaxed structure and formation energy", "method": {"name": "r²SCAN", "program": "dft", "known_error": "On oxides and halides in our tests, it missed measured formation enthalpies by 0.07 eV per atom and volumes by 1% on average. Its competing phases and elements may have used any of our builds. Put on one zero, their energies agreed within 0.13 meV per atom in nine of ten, but about one magnetic run in fifty ended in another state."}, "notes": ["A learned potential took the relaxation's first steps, and DFT finished it. No distortion of lower symmetry was looked for, except any that an order of spins or orbitals brings, so the crystal may be unstable against one.", "The hull is built from a list of measured and predicted phases of these elements, in the same method. Most of those were relaxed by a learned potential and then loosely by DFT, which in a few left the potential's cell as it was.", "In our tests the cohesive energies of 22 transition metals missed by 0.4 eV per atom on average, and a compound carries its elements' errors in proportion.", "A label such as Rb1 counts that element's sites, in the structure's order.", "The formation energy is relative to bcc Rb, bcc V, O₂ molecules and orthorhombic S₈.", "Our list of phases has no other structure of this formula, so none was compared.", "In a chromate or an alkali metal's vanadate, the gap in r²SCAN can be too wide, as four were by 15 to 23% in our tests."], "structure": {"cell": {"a": 6.725, "b": 6.073, "c": 9.164, "beta": 101.48}, "sites": [["Rb", "2e", 0.1806, 0.25, 0.0312], ["Rb", "2e", 0.2449, 0.25, 0.509], ["Rb", "2e", 0.7072, 0.25, 0.2272], ["V", "2e", 0.8067, 0.25, 0.7076], ["O", "2e", 0.692, 0.25, 0.5262], ["O", "4f", 0.0466, 0.5234, 0.2521], ["S", "2e", 0.5729, 0.25, 0.8515]], "relaxed_in": "r²SCAN", "before_relaxation": {"source": "a guess, made by putting other elements into another crystal's structure, and relaxing or resizing it with learned potentials", "space_group": "P2_1/m", "cell": {"a": 6.854, "b": 6.089, "c": 9.085, "beta": 102.46}, "sites": [["Rb", "2e", 0.1912, 0.25, 0.0302], ["Rb", "2e", 0.2503, 0.25, 0.5029], ["Rb", "2e", 0.7192, 0.25, 0.2268], ["V", "2e", 0.8013, 0.25, 0.7117], ["O", "2e", 0.6915, 0.25, 0.5251], ["O", "4f", 0.0537, 0.5225, 0.2437], ["S", "2e", 0.5651, 0.25, 0.8477]]}}, "values": {"formation_energy_eV_per_atom": -2.159, "energy_above_hull_meV_per_atom": 0, "cohesive_energy_eV_per_atom": 4.46, "band_gap_eV": 3.46, "gap_is_direct": true, "least_direct_gap_eV": 3.46, "density_g_per_cm3": 3.51, "volume_Å3_per_atom": 22.92, "magnetic_order": "none", "dimensions_of_bonding": 3, "is_polar": false, "nearest_neighbours_Å": {"V–O": 1.69, "V–S": 2.24, "Rb–O": 2.76}, "neighbours": {"Rb1": "4 O (2 at 2.90 and 2 at 3.06 Å), 3 S (1 at 3.38 and 2 at 3.52 Å) and 1 V at 3.49 Å [1 more S at 4.09 Å]", "Rb2": "8 O (5 at 2.97 to 3.09 and 3 at 3.50 to 3.75 Å), 1 S at 3.46 Å and 4 V (2 at 3.61, 1 at 3.76 and 1 at 3.85 Å)", "Rb3": "3 O (1 at 2.76 and 2 at 2.79 Å) and 3 S (1 at 3.38 and 2 at 3.57 Å)", "V": "3 O at 1.69 Å and 1 S at 2.24 Å [VO₃S tetrahedron]", "O1 and O2": "1 V at 1.69 Å and 5 Rb (4 at 2.76 to 3.09 and 1 at 3.50 to 3.75 Å)", "S": "1 V at 2.24 Å and 7 Rb at 3.38 to 3.57 Å"}, "shortest_distances_of_other_pairs_Å": {"Rb–Rb": 3.64}, "lowest_mixture_of_other_formulas": [{"formula": "Rb3VO4", "space_group": "Pnma", "share_of_atoms": 0.75, "formation_energy_eV_per_atom": -2.35, "structure_is_from": "Alexandria"}, {"formula": "Rb3VS4", "space_group": "Pnma", "share_of_atoms": 0.25, "formation_energy_eV_per_atom": -1.4, "structure_is_from": "the Materials Project"}], "energy_above_that_mixture_meV_per_atom": -47}, "notes_on_the_results": {"notes": ["The relaxed crystal is itself among the listed phases, one built by analogy with a form of K₃VO₃S.", "No moments survive from a start with parallel spins.", "The band gap is direct, at Γ. The valence bands are as high at the zone-boundary point k = (0, 0, 0.5), to within 0.01 eV. Here k is in the reciprocal axes of the conventional cell."]}, "run_times": {"relaxation_and_ground_state": ["The learned potential PET-OMat, first guess at the structure, which DFT may not use (16 atoms): 13 s on 4 vCPUs (AMD EPYC).", "r²SCAN single point (16 atoms, 24 k-points, spin-polarised): 15 s on 4 vCPUs (AMD EPYC).", "r²SCAN single point (16 atoms, 96 k-points): 7 s on 16 vCPUs (AMD EPYC).", "r²SCAN relaxation (16 atoms, 24 k-points, 7 steps): 9 s on 16 vCPUs (AMD EPYC).", "r²SCAN single point with band energies (16 atoms, 30 k-points, bands at 70 k-points): 9 s on 16 vCPUs (AMD EPYC).", "r²SCAN single point with band energies (16 atoms, 30 k-points, bands at 20 k-points): 14 s on 4 vCPUs (Intel Xeon).", "Together these used 9.5 vCPU-minutes."]}}